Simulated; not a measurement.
{"formula": "Pd3Cu4Au2", "space_group": "C2/m", "property": "relaxed structure and formation energy", "method": {"name": "r²SCAN", "program": "dft", "known_error": "On alloys and other crystals with few anions or none in our tests, it missed measured formation enthalpies by 0.05 eV per atom and volumes by 1.5% on average. Its competing phases and elements may have used any of our builds. Put on one zero, their energies agreed within 0.13 meV per atom in nine of ten, but about one magnetic run in fifty ended in another state."}, "notes": ["A learned potential took the relaxation's first steps, and DFT finished it. No distortion of lower symmetry was looked for, except any that an order of spins or orbitals brings, so the crystal may be unstable against one.", "The values with spin–orbit coupling rest on a further run, with no atom moved. All the others leave it out.", "The hull is built from a list of measured and predicted phases of these elements, in the same method. Most of those were relaxed by a learned potential and then loosely by DFT, which in a few left the potential's cell as it was.", "In our tests the cohesive energies of 22 transition metals missed by 0.4 eV per atom on average, and a compound carries its elements' errors in proportion.", "The states at the Fermi level are averaged over about 0.1 eV.", "A label such as Pd1 counts that element's sites, in the structure's order.", "The formation energy is relative to fcc Pd (ferromagnetic in r²SCAN, unlike the real metal; the moments lower that metal by about 10 meV per Pd atom), fcc Cu and fcc Au.", "Our list of phases has no other structure of this formula, so none was compared."], "values": {"formation_energy_eV_per_atom": -0.124, "energy_above_hull_meV_per_atom": 12, "cohesive_energy_eV_per_atom": 3.98, "band_gap_eV": 0.0, "states_at_fermi_level_per_eV_per_atom": 0.26, "unenhanced_sommerfeld_coefficient_mJ_per_K2_per_mol_of_atoms": 0.61, "density_g_per_cm3": 12.74, "volume_Å3_per_atom": 14.01, "magnetic_order": "none", "formation_energy_with_spin_orbit_eV_per_atom": -0.131, "band_gap_with_spin_orbit_eV": 0.0, "states_at_fermi_level_with_spin_orbit_per_eV_per_atom": 0.27, "dimensions_of_bonding": 3, "is_polar": false, "nearest_neighbours_Å": {"Cu–Cu": 2.61, "Pd–Cu": 2.61, "Cu–Au": 2.63}, "neighbours": {"Pd1": "8 Cu (4 at 2.66, 2 at 2.69 and 2 at 2.71 Å) and 4 Au at 2.77 Å [cuboctahedron]", "Pd2": "6 Cu at 2.61 to 2.78 Å, 3 Pd (1 at 2.65 and 2 at 2.76 Å) and 3 Au (2 at 2.77 and 1 at 2.78 Å) [cuboctahedron]", "Cu1": "3 Cu (1 at 2.61 and 2 at 2.81 Å), 6 Pd at 2.63 to 2.78 Å and 3 Au (2 at 2.69 and 1 at 2.70 Å) [cuboctahedron]", "Cu2": "4 Pd (1 at 2.61, 2 at 2.66 and 1 at 2.69 Å), 4 Au (1 at 2.63, 2 at 2.66 and 1 at 2.68 Å) and 4 Cu (2 at 2.79 and 2 at 2.81 Å) [cuboctahedron]", "Au": "7 Cu at 2.63 to 2.70 Å and 5 Pd (4 at 2.77 and 1 at 2.78 Å) [cuboctahedron]"}, "shortest_distances_of_other_pairs_Å": {"Au–Au": 3.91}, "lowest_mixture_of_other_formulas": [{"formula": "PdCu2Au", "space_group": "I4/mmm", "share_of_atoms": 0.556, "formation_energy_eV_per_atom": -0.14, "structure_is_from": "OQMD"}, {"formula": "PdCu", "space_group": "Pm-3m", "share_of_atoms": 0.222, "formation_energy_eV_per_atom": -0.124, "structure_is_from": "the Materials Project"}, {"formula": "Pd3Cu2Au3", "space_group": "Immm", "share_of_atoms": 0.222, "formation_energy_eV_per_atom": -0.138, "structure_is_from": "OQMD"}], "energy_above_that_mixture_meV_per_atom": 12}, "structure": {"cell": {"a": 8.241, "b": 3.927, "c": 8.028, "beta": 103.88}, "sites": [["Pd", "2a", 0, 0, 0], ["Pd", "4i", 0.3359, 0, 0.4363], ["Cu", "4i", 0.0037, 0, 0.3381], ["Cu", "4i", 0.335, 0, 0.1106], ["Au", "4i", 0.3314, 0, 0.7819]], "relaxed_in": "r²SCAN", "before_relaxation": {"source": "a calculated one from the Alexandria database", "space_group": "C2/m", "cell": {"a": 8.363, "b": 3.98, "c": 8.123, "beta": 104.4}, "sites": [["Pd", "2a", 0, 0, 0], ["Pd", "4i", 0.3355, 0, 0.4369], ["Cu", "4i", 0.0032, 0, 0.3379], ["Cu", "4i", 0.3349, 0, 0.1109], ["Au", "4i", 0.3316, 0, 0.7818]]}}, "notes_on_the_results": {"notes": ["No lower state came from starting with parallel spins."]}, "run_times": {"relaxation_and_ground_state": ["The learned potential PET-MAD, first guess at the structure, which DFT may not use (9 atoms): 11 s on 4 vCPUs (AMD EPYC).", "r²SCAN single point, 2 runs (9 atoms): 14 s (72 k-points, spin-polarised) and 16 s (288 k-points, light settings) on 4 vCPUs (AMD EPYC).", "r²SCAN single point, 3 runs (9 atoms): from 9 s (288 k-points, spin-polarised, light settings) to 16 s (768 k-points) on 16 vCPUs (AMD EPYC), summing to 36 s.", "r²SCAN relaxation (9 atoms, 300 k-points, 6 steps): 12 s on 16 vCPUs (AMD EPYC).", "r²SCAN single point with band energies (9 atoms, 384 k-points, bands at 432 k-points): 22 s on 16 vCPUs (AMD EPYC).", "r²SCAN single point with density of states (9 atoms, 192 k-points, 1,536-point k-mesh for the density of states): 12 s on 16 vCPUs (AMD EPYC).", "r²SCAN+SOC single point with density of states (9 atoms, 192 k-points, 1,536-point k-mesh for the density of states): 55 s on 16 vCPUs (AMD EPYC).", "Together these used 39 vCPU-minutes."]}}